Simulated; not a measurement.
{"film": "amorphous In–Ga–Zn oxide (In:Ga:Zn = 2:1:1)", "defect": "one H in an oxygen vacancy", "method": "Plane-wave PAW DFT in VASP 6.6.1, with the potentials In_d, Ga_d_GW, Zn, O and H, at 450 eV, in a periodic amorphous cell of about 72 metal atoms, made self-consistent at the one k-point (¼, ¼, ¼). Each run begins with a rough one in PBEsol, which in a charged cell gives a BRMIX warning, as it starts from neutral atoms. Every run is a single point at a structure that r²SCAN relaxed in our DFT code, in a cell that a learned potential had quenched. A defect's structure is a minimum from a search about one site. It needn't be the lowest there, nor its charge the stable one. The cell has one defect for about 100 O, and a uniform background cancels any charge. Its O are matched to the perfect film's by the least movement, which also names any vacant site, and a distance from the defect is from the nearest of that site and its H. r²SCAN and LAK are meta-GGAs, and HSE06 is a screened hybrid. A shift is a core electron's binding energy, as XPS sees it, less its element's mean in the perfect cell. An initial-state shift has no hole, and is that of the depth of r²SCAN's 1s level, for the metals too. A shift with the hole comes from the cost in total energy of taking an electron from one atom's O 1s, In 3d, Ga 2p or Zn 2p shell and out of the cell, while the valence electrons relax, without spin, and the atoms and the other core electrons are held. That cost less the 1s level's depth is set against its mean over eight O, or two atoms of that metal, drawn at random from the perfect cell, and the difference is added to the initial-state shift. A defect's cell is aligned with the perfect one on the levels of the half of the atoms that lie furthest from the defect. The atoms described are any hydroxyl's O, the nearest metal to any H on metal and, where electrons are trapped, the nearby metal or pair of metals whose spheres gain most s electrons in r²SCAN. Beside an H, those must also match the metals that hold the electrons in our DFT code. If that leaves no O or no metal, the most changed one is added, which is that within 4 Å whose 1s level the defect moves most, up or down. In, Ga and Zn count as bonded to O within 2.65, 2.35 and 2.5 Å, and to H within 2.45, 2.2 and 2.25, and H to O within 1.3.", "film's_making": "The film is modelled by 8 cubic, periodic and stoichiometric cells of 171 atoms, with no surface and no hydrogen of their own. A learned potential cooled each from a melt, at 10 K/ps from 1,900 to 700 K, at no pressure. r²SCAN relaxed the cells to zero pressure, though a cube keeps a shear stress of about 1 GPa, and aged them: it put a vacancy (neutral, and +2) or a proton at each O, or a hydride beside each metal atom, relaxed, undid that and relaxed again, and kept any form that was over 0.04 eV lower with no O–O or metal–metal bond. A wider search can still find lower ones. A sputtered or ALD film isn't made so, and its structure may differ.", "known_errors": "An initial-state shift can have the wrong sign beside a defect: in our first 450 or so defects, r²SCAN's hole added 0.4 to 1.0 eV at a hydroxyl, and took 0.3 to 1.0 eV from a metal with trapped electrons, 0.2 ± 0.1 from a hydride's metal and 0.1 ± 0.2 from an O beside a vacancy. Beside a charged defect that was alone, with no free carriers, the shifts would be roughly 0.2 eV higher for each positive charge and lower for each negative one, which can be 100% of them, and that isn't added. The few drawn atoms leave the zero of the shifts with a hole unsure by about 0.04 eV, or 8% of a shift of 0.5 eV. In five defects' cells, a cutoff of 600 eV or four k-points moved r²SCAN's shifts by at most 0.01 eV, or 2% of their mean size. Between gases, such shifts were within about 5% of those of PySCF with all electrons, though each metal had only two or three gases. No larger cell was tried, and no second code has repeated a film.", "lab_check": "Against hydroxyls' measured O 1s shifts in eight crystalline hydroxides and oxyhydroxides, r²SCAN's were 14% (0.16 eV) off on average, mostly too small, which passes our bar of 25%. LAK's and HSE06's were 12% off. In amorphous InGaZnO₄, ZnGa₂O₄ and ZnAl₂O₄, seven separations of O 1s from a metal's line, less the same in that metal's own oxide, were 92% (0.23 eV) off in r²SCAN, which misses that bar, though the sources themselves scatter by 0.1 to 0.3 eV. The shifts of metal–metal bonds in GaSe and InSe had the right sign and were 33% too small, but are too few for a test. No shift at a vacancy or a hydride was checked.", "series": "XPS shifts: single H atoms in oxygen vacancies in amorphous In–Ga–Zn oxide (In:Ga:Zn = 2:1:1)", "cell": {"name": "cell 5, site 146", "atoms_with_no_defect": "In36 Ga18 Zn18 O99", "side_Å": 13.19, "film's_density_g/cm³": 6.1}, "charge": "+1", "hydrogen_is": "H on metal", "metals_about_the_vacant_site_in_the_perfect_film": "InGaZn", "atoms_within_4_Å_of_the_defect_or_described_below,_by_their_numbers_in_this_cell,_xyz_in_Å": "the vacant site: 0.19 0.00 0.00; H 170: 0.00 0.00 0.00; Ga 42: -0.59 -1.33 0.75; Zn 54: 2.19 0.22 0.47; In 11: -0.57 1.83 -0.81; O 98: 1.75 -1.80 0.63; O 161: 1.68 2.01 -0.20; O 135: -2.43 -0.92 0.75; O 147: -0.69 -2.84 -0.36; O 104: -0.59 2.72 1.05; O 153: -0.26 -1.66 2.51; O 75: -2.19 0.92 -1.92; O 113: 0.47 2.16 -2.65; O 152: 2.86 0.39 2.42; In 32: 1.25 -3.38 -0.79; In 29: -3.47 -0.52 -1.06; O 119: 2.43 -0.52 -2.86; O 164: 3.88 -0.32 -0.27; In 14: 1.15 -0.63 3.66; O 96: -2.13 0.74 3.28", "atoms": [{"line": "O 1s of atom 161", "is": "the most changed O within 4 Å", "neighbours_(and_how_many_O_each_metal_has)": "Ga at 1.94 Å (5 O), Zn at 1.98 Å (4 O), In at 2.29 Å (5 O), In at 2.33 Å (5 O)", "from_the_defect_Å": 2.51, "in_the_perfect_film": "Ga at 1.89 Å (5 O), Zn at 2.10 Å (5 O), In at 2.16 Å (5 O), In at 2.37 Å (6 O)", "moved_from_there_Å": 0.23, "initial-state_shift_in_r²SCAN_eV": 0.13, "of_which_the_change_from_the_perfect_film_eV": 0.59, "shift_with_the_hole_eV": {"r²SCAN": -0.05, "LAK": -0.08, "HSE06": -0.08}}, {"line": "Ga 2p of atom 42", "is": "the nearest metal to an H on metal", "neighbours": "O at 1.82, 1.88 and 1.88 Å; H at 1.64 Å; nearest metal Zn at 3.06 Å", "from_the_defect_Å": 1.64, "in_the_perfect_film": "O at 1.79, 1.83, 1.85 and 1.89 Å; nearest metal Zn at 3.06 Å", "moved_from_there_Å": 0.11, "initial-state_shift_in_r²SCAN_eV": 0.37, "of_which_the_change_from_the_perfect_film_eV": 0.68, "shift_with_the_hole_eV": {"r²SCAN": 0.19, "LAK": 0.19, "HSE06": 0.21}}], "other_atoms_within_4_Å": {"columns": "the atom (and its neighbours), its distance from the defect in Å, its initial-state shift in r²SCAN, and the change in that from the perfect film, in eV", "rows": ["Zn 54 (4 O and 1 H, was 5 O) 2.07 0.55 0.84", "In 11 (5 O and 1 H, was 6 O) 2.08 0.21 0.72", "O 98 (InGaZn, was In2GaZn) 2.46 0.24 0.53", "O 135 (In2GaZn) 2.71 0.16 -0.04", "O 147 (InGa2) 2.95 0.39 0.09", "O 104 (In3) 2.98 -0.52 0.31", "O 153 (InGaZn) 3.02 -0.06 0.01", "O 75 (In2Ga) 3.05 0.00 0.24", "O 113 (In2GaZn) 3.43 0.02 0.24", "O 152 (In3Zn) 3.62 0.61 0.09", "In 32 (6 O, was 5 O) 3.63 0.05 0.19", "In 29 (6 O) 3.67 -0.21 0.00", "O 119 (InGaZn) 3.67 -0.17 0.10", "O 164 (In2Zn) 3.72 0.02 0.24", "In 14 (5 O) 3.83 -0.01 0.03", "O 96 (In3) 3.98 -0.20 -0.03"]}, "initial-state_shifts_in_r²SCAN_of_the_cell's_98_O": {"mean_change_from_the_perfect_film_of_the_12_within_4_Å_eV": 0.2, "greatest_eV": {"here": 0.84, "at_the_same_sites_in_the_perfect_film": 0.77}, "number_over_+0.8_eV": {"here": 1, "at_the_same_sites_in_the_perfect_film": 0}}, "rough_addition_to_the_shifts_beside_the_defect_if_it_were_alone,_with_no_background_or_free_carriers,_as_a_point_charge_in_the_film's_calculated_static_permittivity_eV": 0.18, "mean_seconds_for_one_hole_on_16_vCPUs,_with_the_last_two_starting_from_r²SCAN's_orbitals": {"the start in PBEsol": 526, "r²SCAN": 692, "LAK": 786, "HSE06": 2816}, "run_times": ["r²SCAN ground state, with core levels and field gradients, in VASP, 2 runs (171 atoms): 747 to 950 s each on 16 vCPUs (AMD EPYC, Intel Xeon).", "single points with a core hole in r²SCAN, then LAK, then HSE06, in VASP, 2 runs (171 atoms): 3,810 to 5,833 s each on 16 vCPUs (AMD EPYC).", "LAK ground state, with core levels and field gradients, in VASP (171 atoms): 878 s on 16 vCPUs (AMD EPYC).", "HSE06 ground state, with core levels and field gradients, in VASP (171 atoms): 2,902 s on 16 vCPUs (AMD EPYC)."]}